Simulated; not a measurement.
{"film": "TiN", "face": "TiN(100)", "precursor": "Ti(CH3CH(CH3)O)4", "co_reactants": ["H2", "NH3"], "about": "A calculated cycle of thermal atomic layer deposition (ALD), in growth on one face of the film itself, so it says nothing of nucleation on another material. Its values are calculated, and use a measurement only where they say so. The precursor and the process may never have been tried, and volatility wasn't calculated. * marks an adsorbed species, (g) a gas and (s) a solid. Formulas show which atoms are joined, and no multiple bonds.", "caveat": "In rev-vdW-DF2's tests of this slab with Cl, CO and an adatom, a finer k-mesh than the energies' moved an energy of adsorption by up to 0.03 eV (1.4%), a wider cell (where the site was the same) by 0.010 eV (0.5%), and more held layers by 0.12 eV (6.2%), where the percentages are of those energies' mean size. Its low work function can bring the program's warning of density in the vacuum, but 7.5 Å more vacuum moved the energies of NH₃, NH₂ and Br by under 0.001 eV (0.1% of their binding). Vibrations are taken on a rigid slab, so by the reduced mass the stretch of a bond to one of its N, other than H's, can be a quarter or more too low.", "series": ["Thermal ALD on TiN(100) with H2 and then NH3, in which the metal's precursor changes", "Thermal ALD on TiN(100) from Ti(CH3CH(CH3)O)4, in which the co-reactant changes", "Thermal ALD from Ti(CH3CH(CH3)O)4 and H2 and then NH3, in which the film or its face changes"], "conditions": "Ti(CH3CH(CH3)O)4 at 10 Pa for 2 s, then H2 at 100 Pa for 10 s, then NH3 at 100 Pa for 10 s, each followed by 5 s in vacuum.", "method": {"slab": "The slab was cut from the crystal at rev-vdW-DF2's lattice (a = 4.230 Å), and is 6.4 Å thick, with its lowest 50% of atoms held and N and Ti outermost. In rev-vdW-DF2 it had the lowest surface energy of 6 endings with the film's own formula, of 6 low-index faces that aren't polar, each in its smallest cell.", "dft": "Plane-wave PAW DFT in our DFT code. Each adsorbed fragment and each step was calculated alone on a slab about 11 to 14 Å wide. Learned potentials proposed poses and paths, and rev-vdW-DF2 gave the structures and the adsorbates' harmonic vibrations. r²SCAN+rVV10, optB88-vdW and RPBE are single points on those. optB88-vdW is close kin to rev-vdW-DF2, so their agreement shows little. RPBE has no dispersion, and can leave a molecule unbound on those structures, which acts as a false barrier to its landing, so its kinetics means little for bulky precursors.", "network": "The steps were listed by rule: the loss of each ligand, the scissions of small fragments, chosen transfers of H and of ligands, and the ways to volatile products. A step outside that list may be faster. A metal complex or silane that any of our cycles doses is taken only in the pose in which it lands, even where a step makes it on the face. Some have a form that is lower by 0.2 to about 2 eV, so such a step can be far too slow. A larger ligand breaks down only by the one or two routes that a rough search with the learned potential PET-MAD found easiest, and takes H in one order. That choice matters: for one Ru precursor, adding other cycles' carbon fragments cut the growth 7 to 600 times, and the precursor's own deposition thousands of times. On a nitride the metal can also take one NH3, or a fragment of it, which may have fewer H as ligands leave. It keeps that while its other ligands leave in one assumed order. The metal and its N then join a nitride as at a kink, bare or with one adsorbed O, or in the further run with one halogen, and nitrides can grow in every run. No N bridges two adsorbed metal atoms, and the slab's own N can be bonded to, but leaves only by way of the solid. An amine or a hydrazine gives the metal N only by breaking on the face. For crowding, species with only N, H and the metal count as a co-reactant's, whichever reactant brought their N.", "rates": "Harmonic transition-state theory, on the adsorbates' own modes less a saddle's lowest, with those under 50 cm⁻¹ raised to that, and ideal gases with their full entropy. There's no tunnelling, and equivalent paths count once. Diffusion and a molecule's landing in its adsorbed state are assumed to have no barrier. An atom joins or leaves a solid, with no barrier, as a bare adatom. On a flat face a lone one usually lies well above the solid, so the last ligand may leave more easily at a real step or island. A metal atom can also do so with one of the face's O, as at a kink, and in a further run with one halogen. Either can give etching, which may or may not be real. Where DFT's layers of a compound film's own elements, or of Al or Zn, gather into islands, atoms also pass straight between those and the solids, which can speed etching as well as growth, though a step's values are a lone adatom's. Other atoms first have to leave theirs.", "simulation": "Our own mean-field rate equations, with 15 sites a nm² and nothing fitted to measurements, ran from the clean face for up to 100 cycles. Residues can go on building up for thousands, so even a growth that isn't marked as still changing may later fall, or stop. By-products never return, one with a metal, Si or B but no C or H leaves no faster than its vapour pressure in that functional allows (where it isn't also a reactant, and the calculated solids and 100 Pa of O2 can make it up; RPBE's is often many powers of ten above the others', and can give false etching), and the face keeps its structure. In a cycle, residues stay on top and block the face, and a solid that their chemical potentials favour is only noted. The precursor was also run by itself, on the steps that all its cycles on this face share, and once more with its metal's carbides, nitrides, oxides and phosphides free to grow and one atomic layer of the film within reach. Any carbon of its own can also become graphite, with no barrier, in a third such run, and in no other. In those three its own O, and its N except on a nitride, are crowded as its other fragments are. No other solid has a surface of its own, so the model can miss the growth of an oxide that ends a real window. The cycles ended sooner only where they repeated exactly, or were very slow to integrate. Any others are marked as still changing if their deposit varied by over 5% plus 0.005 atoms a nm² in the last 30, unless they swing. A swing's mean can depend on the time steps. The metal and each calculated compound of the film's two elements can grow, with no barrier to nucleation or to mixing, though a bare metal atom reaches a compound only through its pure solid, and one atomic layer of the earlier film can react in each cycle, or in the whole of a reactant's run by itself. Many windows rest on that depth. Bare foreign adatoms that are under 1e-20 a site name no solid, unless the face also holds islands of them, or bare carbon chains.", "crowding": "A fragment's binding weakens as in DFT's layers of it, or of one with the same two or more atoms other than H, and steeply beyond the densest, which a small cell can make too sharp for a large ligand. Any other, and NH3, is raised by the layer's spreading pressure times its van der Waals footprint, and if it's volatile by at most its binding. Any attraction in DFT's layers is left out, unless single atoms gather into islands. A gas with a calculated vapour pressure counts as volatile above 1e-4 Pa, a sharp switch that can itself start or stop the growth. Only this cycle's own layers lend their curves, so another cycle on this face may crowd the same fragment differently. A molecule that may lie on top of the layer takes almost no room, so one that evaporates slowly can pile up past a layer. A metal complex's saddle is raised as its reactants are, and any other by the mean of its two sides. There are no hydrogen bonds between unlike species, so NH3 and H2O are hindered too much. In 5678 of our rev-vdW-DF2 calculations of a fragment or a saddle in a layer of another, made after this rule was chosen, the mean rise was 0.52 eV, and 0.80 eV by this rule, whose mean error was 0.50 eV (77% of the rises' mean size). 40% of those layers were of O, CO, Cl or F, and 75% on pure metals. A full layer can jam, since a step's products need their whole size in it, which can give a false lack of growth. Growth can be very sensitive to those sizes: making one residue 7% smaller cut one cycle's a hundredfold, and giving fragments that differ only in H their own sizes, in place of one, moved some onsets by over 200 K, in several functionals alike. The model also assumes that H crowds only H, that bare metal atoms crowd only each other, that a co-reactant's own O, N, halogen, Si, B, Al or Zn species crowd only each other (but for O beside a halide or oxide precursor), and that all the rest crowd each other. In DFT's layers those groups do crowd each other. The assumption stands in for a real layer's defects and for reactions on top of it, so the groups' amounts can add up to more than a real face holds. One further run has a single group. Where a layer was calculated in two cells, and its lone fragment binds more strongly in the wider one than in the narrower, that gain is left out, as is any smaller repulsion."}, "checks_against_measurements": ["This model missed our pass mark against published processes (70% of each outcome right, and temperatures within 50 K, better than guessing their median and 75% in order). So did an earlier version, whose cases guided its changes. It ran at its own doses, on flat faces, and is fitted to no case, but wasn't built blind to any. Growth counted, self-limited or not, at any temperature that the paper tried, unless one foreign solid stayed favoured. The figures are rev-vdW-DF2's. Its new cases are too few for a pass. Of 6 processes that grew the metal, it grew it in 3, but all of those are just old cases with one more dose. In 6 that grew an oxide or a nitride, it grew no metal, but nothing else either. For 7 precursors, its temperatures of decomposition were a mean 219 K from the published ones (42% of the absolute temperature; +162 K with its sign), or 120 K (23%; +40 K) if their carbon can become graphite, against 85 K for guessing their median. Many of the published ones are only upper bounds, and one is disputed. On the old cases, which are no test of the changes, it grew the metal in 19 of the 24 that did (RPBE in 4, and rev-vdW-DF2 in 2 if every adsorbate crowds every other), and wrongly in 3 of the 11 that didn't. It was off by 78 K (16%; +58 K) in 18 lowest reported temperatures of growth, against 47 K for guessing, and by 267 K (50%; +255 K) in 8 of decomposition, or 126 K (24%; +37 K) with graphite, against 86 K. Temperatures outside 50 to 650 °C count as those ends, and without graphite 9 of the 15 precursors didn't decompose below 650 °C. Most of the processes that grew the metal burn the ligands of Ru, Rh or Ir, and none confirms the model's growth from a chloride, or of a silicide or an aluminide.", "The model also missed our pass mark on published processes for Co, Cu, Ni, Pt, W and four nitrides, with no silicide or aluminide among them. They were listed beforehand, but the model was then changed after runs on closely related cycles, and a few weren't calculated. In rev-vdW-DF2 it grew the metal in 13 of 15 that did (7 if every adsorbate crowds every other, and 4 in RPBE), though two of those were only a Cu precursor's own decomposition. The count stayed at 13 until more of nitrogen's steps were added, which made it 14, but that came after these results had been seen, so the gain is no test. It grew the metal in just 2 of 12 more that had been set aside as poorer tests. It grew a conducting nitride in 2 of 10 that did, and only from 450 °C. Of 28 that gave an oxide, another nitride or nothing, it wrongly grew the conductor in 11 (4 with that crowding), and nothing in 14. With O₂ or O₃ as the only co-reactant, all 12 processes of Co, Cu, Ni and W really gave oxides, but it gave the metal in 7. It was off by a mean 122 K (23% of the absolute temperature; +89 K with its sign) in 11 lowest reported temperatures of growth, most of all on the nitrides, against 79 K for guessing their median. In 11 temperatures of decomposition, many only bounds and none on Cu or Ni, it was off by 264 K (51%; +264 K), or 135 K (26%; +84 K) with graphite, against 66 K. Those figures count as 650 °C the 2 that didn't grow below that, and the 7 that didn't decompose (1 with graphite).", "Against the tabulated enthalpies of 26 whole reactions of 12 precursors (halides, carbonyls and RuO₄), for each molecule of precursor, the mean absolute error was 1.57 eV (47% of the mean size) in rev-vdW-DF2, 1.59 (47%) in r²SCAN+rVV10, 1.94 (57%) in optB88-vdW and 1.76 (52%) in RPBE. Every one was too far uphill in every method, so the methods' spread doesn't show this error. VASP repeated three of them in all but RPBE, and was a further 0.05 to 0.36 eV uphill (2% to 13% of the error). In rev-vdW-DF2, 93 differences between them of over 0.3 eV (5.1 on average) were 15% off, and 95% had the right sign. So rev-vdW-DF2 missed our pass mark (0.5 eV and 15%). For 3 that burn two precursors' ligands, the mean absolute error was 5.53 eV (8.9% of the mean size) in rev-vdW-DF2, 4.46 (7.1%) in r²SCAN+rVV10, 5.67 (9.1%) in optB88-vdW and 4.88 (7.8%) in RPBE. So rev-vdW-DF2 missed our pass mark (the same).", "Against 15 barriers of small molecules on Ru, Rh, Ir and NiAl, derived from measurements (three are those of functionals that match molecular beams, one of them RPBE), the mean absolute error was 0.41 eV (46% of the mean size) in rev-vdW-DF2, 0.50 (55%) in r²SCAN+rVV10, 0.35 (39%) in optB88-vdW and 0.16 (18%) in RPBE. On average rev-vdW-DF2 put the 7 from the gas 0.56 eV (77%) too low, the 5 splittings on the surface 0.29 eV (31%) too low and the 3 recombinations 0.28 eV (22%) too high. In rev-vdW-DF2, 29 differences between them of over 0.2 eV (0.87 on average) were 58% off, and 86% had the right sign. So rev-vdW-DF2 missed our pass mark (0.2 eV and 25%, with differences under 50% off and 85% right in sign). RPBE met it. Trends between faces are barely tested. No measured case had a halogen, a precursor or a large ligand, or was on Mo or a silicide.", "Against 9 binding energies of H, O and small molecules on Ru, Rh and Ir, derived from measurements, the mean absolute error was 0.33 eV (29% of the mean size) in rev-vdW-DF2, 0.49 (43%) in r²SCAN+rVV10, 0.33 (29%) in optB88-vdW and 0.29 (25%) in RPBE. In rev-vdW-DF2, all of them were too strong. RPBE's error is mostly that of NH₃ and two alkanes, which it binds too weakly or not at all. In rev-vdW-DF2, 7 differences between them of over 0.2 eV (0.61 on average) were 25% off, and 100% had the right sign. So rev-vdW-DF2 missed our pass mark (0.2 eV and 25%, with differences under 50% off and 85% right in sign). Trends between faces are barely tested. No measured case had a halogen, a precursor or a large ligand, or was on Mo or a compound."], "this_network": {"fragments": 103, "steps": {"with a saddle": 198, "with no saddle on their lowest proposed path": 5, "with an estimated top": 3}, "layers": 18}, "how_steps_are_given": "Each functional's list is the reaction energy and the barrier (electronic, in eV), and log10 of the rate constant per second at 200, 300 and 400 °C. All are for the bare face, and count from reactants that lie apart, so crowding changes them. A rate is the constant times each reactant's coverage, and a landing's is for one site at its dose's pressure. The bonds and the prefactor are rev-vdW-DF2's, and the prefactor goes with the electronic barrier at 300 °C. The lists of fastest steps rank only scissions, chosen transfers and desorption, and not additions or most other reverse steps, which may be faster.", "cycle": {"simulation": "rev-vdW-DF2's at 425 °C", "outcome": "self-limited growth", "its last cycle's balance for each Ti atom, to two figures, without traces but with side reactions, which an endless supply of gas can make huge": "Ti(CH3CH(CH3)O)4(g) + 1.1 NH3(g) → TiN(s) + 3 CH3C(CH3)O(g) + 0.36 CH3CH2CH3(g) + 0.64 CH3CHCH2(g) + 2.4 H2(g) + 0.074 N2(g) + H2O(g)", "route": "One closed route along that cycle's net flows, for one unit of TiN. Others run beside it, so its net reaction needn't be the balance. On balance this route takes up no H2.", "net": {"reaction": "Ti(CH3CH(CH3)O)4(g) + NH3(g) → TiN(s) + 3 CH3C(CH3)O(g) + CH3CH2CH3(g) + 3/2 H2(g) + H2O(g)", "electronic energy, and free energy at 200, 300 and 400 °C with each gas at 1 bar, in eV": {"rev-vdW-DF2": [2.72, -1.17, -1.86, -2.53], "r²SCAN+rVV10": [3.05, -0.84, -1.52, -2.2], "optB88-vdW": [2.88, -1.01, -1.7, -2.37], "RPBE": [2.15, -1.75, -2.43, -3.11]}, "agreement": "The functionals agree on the sign at 300 °C, where they differ by up to 0.91 eV, or 48% of its mean size."}, "doses": [{"dose": "Ti(CH3CH(CH3)O)4", "sum": "Ti(CH3CH(CH3)O)4(g) → TiO(CH3CH(CH3)O)2* + CH3C(CH3)O(g) + CH3CH2CH3(g)", "steps": [{"step": "Ti(CH3CH(CH3)O)4(g) → Ti(CH3CH(CH3)O)4*", "rev-vdW-DF2": [-3.91, 0.0, 3.7, 3.6, 3.6], "r²SCAN+rVV10": [-4.61, 0.0, 3.7, 3.6, 3.6], "optB88-vdW": [-4.37, 0.0, 3.7, 3.6, 3.6], "RPBE": [-0.33, 0.0, -3.4, -3.9, -4.2]}, {"step": "Ti(CH3CH(CH3)O)4* → TiO(CH3CH(CH3)O)3* + CH3CHCH3*", "rev-vdW-DF2": [-0.27, 1.17, 2.6, 4.6, 6.0], "r²SCAN+rVV10": [-0.52, 1.16, 2.7, 4.6, 6.0], "optB88-vdW": [-0.32, 1.12, 3.0, 5.0, 6.3], "RPBE": [-0.64, 1.14, 2.9, 4.8, 6.2], "bonds_at_the_saddle": "C–O 2.09 Å", "log10_prefactor": 14.8}, {"step": "TiO(CH3CH(CH3)O)3* → TiO(CH3CH(CH3)O)2* + CH3CH(CH3)O*", "rev-vdW-DF2": [0.92, 1.43, -2.2, 0.4, 2.3], "r²SCAN+rVV10": [1.03, 1.54, -3.3, -0.5, 1.5], "optB88-vdW": [0.98, 1.42, -2.1, 0.5, 2.3], "RPBE": [0.32, 1.35, -1.4, 1.1, 2.9], "bonds_at_the_saddle": "Ti–O 3.60 Å", "log10_prefactor": 13.0}, {"step": "CH3CH(CH3)O* → CH3C(CH3)O* + H*", "rev-vdW-DF2": [1.31, 1.33, 0.1, 2.3, 3.9], "r²SCAN+rVV10": [1.14, 1.38, 0.2, 2.6, 4.3], "optB88-vdW": [1.21, 1.32, 0.9, 3.2, 4.7], "RPBE": [1.56, 1.56, -2.5, 0.2, 2.1], "bonds_at_the_saddle": "C–H 2.51 Å", "log10_prefactor": 14.1}, {"step": "CH3C(CH3)O* → CH3C(CH3)O(g)", "rev-vdW-DF2": [0.96, 0.96, 8.7, 10.4, 11.5], "r²SCAN+rVV10": [1.32, 1.32, 4.9, 7.2, 8.8], "optB88-vdW": [1.14, 1.14, 6.7, 8.8, 10.1], "RPBE": [-0.02, 0.0, 13.0, 13.1, 13.1], "log10_prefactor": 18.8}, {"step": "CH3CHCH3* + H* → CH3CH2CH3*", "rev-vdW-DF2": [-1.07, 0.38, 8.1, 8.9, 9.5], "r²SCAN+rVV10": [-0.82, 0.6, 5.8, 7.0, 7.9], "optB88-vdW": [-0.97, 0.55, 6.4, 7.5, 8.3], "RPBE": [-1.31, 0.48, 7.1, 8.1, 8.8], "bonds_at_the_saddle": "C–H 1.65 Å", "log10_prefactor": 12.3}, {"step": "CH3CH2CH3* → CH3CH2CH3(g)", "rev-vdW-DF2": [0.35, 0.35, 12.1, 12.6, 12.9], "r²SCAN+rVV10": [0.43, 0.43, 11.3, 11.9, 12.3], "optB88-vdW": [0.45, 0.45, 11.1, 11.7, 12.2], "RPBE": [-0.23, 0.0, 13.0, 13.1, 13.1], "log10_prefactor": 15.7}]}, {"dose": "NH3", "sum": "TiO(CH3CH(CH3)O)2* + NH3(g) → TiN(s) + 2 CH3C(CH3)O(g) + 3/2 H2(g) + H2O(g)", "steps": [{"step": "TiO(CH3CH(CH3)O)2* → TiO(CH3CH(CH3)O)* + CH3CH(CH3)O*", "rev-vdW-DF2": [1.24, 1.98, -8.4, -4.7, -2.2], "r²SCAN+rVV10": [1.2, 1.98, -8.4, -4.7, -2.2], "optB88-vdW": [1.21, 1.92, -7.8, -4.2, -1.8], "RPBE": [1.07, 2.05, -9.1, -5.3, -2.7], "bonds_at_the_saddle": "Ti–O 3.40 Å", "log10_prefactor": 12.7}, {"step": "TiO(CH3CH(CH3)O)* → TiO* + CH3CH(CH3)O*", "rev-vdW-DF2": [1.43, 1.85, -6.8, -3.4, -1.0], "r²SCAN+rVV10": [1.52, 1.96, -7.9, -4.3, -1.7], "optB88-vdW": [1.43, 1.86, -6.8, -3.4, -1.0], "RPBE": [1.29, 1.83, -6.6, -3.2, -0.8], "bonds_at_the_saddle": "Ti–O 3.62 Å", "log10_prefactor": 12.9}, {"step": "CH3CH(CH3)O* → CH3C(CH3)O* + H*", "times": "2", "values": "as above"}, {"step": "CH3C(CH3)O* → CH3C(CH3)O(g)", "times": "2", "values": "as above"}, {"step": "NH3(g) → NH3*", "rev-vdW-DF2": [-0.86, 0.0, 5.3, 5.2, 5.2], "r²SCAN+rVV10": [-0.93, 0.0, 5.3, 5.2, 5.2], "optB88-vdW": [-0.89, 0.0, 5.3, 5.2, 5.2], "RPBE": [-0.37, 0.0, 5.3, 5.2, 5.2]}, {"step": "TiO* → Ti(s) + O*, as at a kink, with no saddle by assumption", "reaction_energy_eV": {"rev-vdW-DF2": 0.08, "r²SCAN+rVV10": -0.1, "optB88-vdW": 0.05, "RPBE": -0.38}}, {"step": "2 H* → H2*", "times": "3/2", "rev-vdW-DF2": [-0.61, 0.27, 9.3, 9.9, 10.3], "r²SCAN+rVV10": [-0.36, 0.49, 7.0, 8.0, 8.7], "optB88-vdW": [-0.51, 0.43, 7.6, 8.5, 9.1], "RPBE": [-0.54, 0.39, 8.1, 8.9, 9.4], "bonds_at_the_saddle": "H–H 1.19 Å", "log10_prefactor": 12.3}, {"step": "H2* → H2(g)", "times": "3/2", "rev-vdW-DF2": [0.12, 0.12, 13.0, 13.1, 13.1], "r²SCAN+rVV10": [0.17, 0.17, 12.6, 12.7, 12.8], "optB88-vdW": [0.13, 0.13, 13.0, 13.1, 13.1], "RPBE": [-0.07, 0.0, 13.0, 13.1, 13.1], "log10_prefactor": 14.1}, {"step": "NH3* → NH2* + H*", "times": "2", "rev-vdW-DF2": [0.78, 1.06, 2.4, 4.1, 5.2], "r²SCAN+rVV10": [0.55, 1.03, 2.7, 4.3, 5.4], "optB88-vdW": [0.64, 1.08, 2.1, 3.8, 5.0], "RPBE": [0.67, 1.1, 1.9, 3.7, 4.9], "bonds_at_the_saddle": "N–H 1.51 Å", "log10_prefactor": 13.3}, {"step": "2 NH2* → NH3* + NH*", "rev-vdW-DF2": [0.42, 0.42, 8.0, 8.9, 9.6], "r²SCAN+rVV10": [0.51, 0.51, 7.0, 8.1, 8.9], "optB88-vdW": [0.43, 0.43, 7.8, 8.8, 9.5], "RPBE": [0.42, 0.46, 7.8, 8.5, 9.0], "bonds_at_the_saddle": "N–H 1.29 Å, N–H 1.34 Å", "log10_prefactor": 12.6}, {"step": "NH2* + NH* → NH3* + N*", "rev-vdW-DF2": [0.68, 0.83, 3.1, 4.5, 5.5], "r²SCAN+rVV10": [0.97, 1.08, 0.4, 2.3, 3.6], "optB88-vdW": [0.91, 1.07, 0.5, 2.4, 3.7], "RPBE": [1.06, 1.3, -1.9, 0.4, 2.0], "bonds_at_the_saddle": "N–H 1.23 Å, N–H 1.40 Å", "log10_prefactor": 11.8}, {"step": "NH3* + O* → NH2* + OH*", "note": "Its lowest proposed path had no saddle. Any further barrier is the height of a pose on that path over the lowest one.", "rev-vdW-DF2": [0.22, 0.22, 11.9, 12.2, 12.5], "r²SCAN+rVV10": [0.14, 0.14, 12.7, 12.9, 13.0], "optB88-vdW": [0.22, 0.22, 11.9, 12.2, 12.3], "RPBE": [0.26, 0.26, 11.0, 11.2, 11.5], "log10_prefactor": 14.1}, {"step": "Ti(s) + N* → TiN(s)", "reaction_energy_eV": {"rev-vdW-DF2": -4.82, "r²SCAN+rVV10": -5.01, "optB88-vdW": -4.89, "RPBE": -4.43}}, {"step": "OH* + H* → H2O*", "rev-vdW-DF2": [0.07, 0.48, 6.6, 7.6, 8.2], "r²SCAN+rVV10": [0.32, 0.71, 4.2, 5.6, 6.6], "optB88-vdW": [0.23, 0.66, 4.8, 6.1, 7.0], "RPBE": [0.17, 0.63, 5.0, 6.3, 7.1], "bonds_at_the_saddle": "O–H 1.31 Å", "log10_prefactor": 11.8}, {"step": "H2O* → H2O(g)", "rev-vdW-DF2": [0.61, 0.61, 9.5, 10.4, 11.1], "r²SCAN+rVV10": [0.72, 0.72, 8.4, 9.5, 10.3], "optB88-vdW": [0.64, 0.64, 9.2, 10.2, 10.8], "RPBE": [0.19, 0.19, 13.0, 13.1, 13.1], "log10_prefactor": 15.8}]}]}, "competing_reactions": {"fastest_steps_of_each_reactant_and_ligand": {"Ti(CH3CH(CH3)O)4*": [{"step": "Ti(CH3CH(CH3)O)4* → TiO(CH3CH(CH3)O)3* + CH3CHCH3*", "values": "as above"}, {"step": "Ti(CH3CH(CH3)O)4* → Ti(CH3CH(CH3)O)3* + CH3CH(CH3)O*", "rev-vdW-DF2": [1.26, 1.59, -2.9, 0.0, 2.0], "r²SCAN+rVV10": [1.48, 1.73, -4.4, -1.2, 1.0], "optB88-vdW": [1.37, 1.6, -3.1, -0.1, 1.9], "RPBE": [0.16, 1.29, 0.2, 2.6, 4.2], "bonds_at_the_saddle": "Ti–O 3.66 Å", "log10_prefactor": 13.9}, {"step": "Ti(CH3CH(CH3)O)4* + H* → Ti(CH3CH(CH3)O)3* + CH3CH(CH3)OH*", "note": "Its top is the highest of several saddles.", "rev-vdW-DF2": [1.48, 1.64, -4.9, -1.5, 0.8], "r²SCAN+rVV10": [1.95, 2.01, -8.8, -4.8, -2.0], "optB88-vdW": [1.73, 1.78, -6.4, -2.8, -0.2], "RPBE": [0.42, 1.14, 0.4, 2.9, 4.5], "bonds_at_the_saddle": "Ti–O 3.91 Å, O–H 0.99 Å", "log10_prefactor": 12.9}, {"step": "Ti(CH3CH(CH3)O)4* → Ti(CH3CH(CH3)O)4(g)", "rev-vdW-DF2": [3.91, 3.91, -18.0, -10.8, -5.8], "r²SCAN+rVV10": [4.61, 4.61, -25.4, -16.9, -11.0], "optB88-vdW": [4.37, 4.37, -22.9, -14.9, -9.3], "RPBE": [0.33, 0.33, 13.0, 13.1, 13.1], "log10_prefactor": 23.6}], "H2*": [{"step": "H2* → H2(g)", "values": "as above"}, {"step": "H2* → 2 H*", "rev-vdW-DF2": [0.61, 0.89, 2.6, 4.2, 5.2], "r²SCAN+rVV10": [0.36, 0.85, 3.1, 4.5, 5.5], "optB88-vdW": [0.51, 0.94, 2.0, 3.7, 4.8], "RPBE": [0.54, 0.94, 2.1, 3.7, 4.8], "bonds_at_the_saddle": "H–H 1.19 Å", "log10_prefactor": 11.9}], "NH3*": [{"step": "NH3* + NH* → 2 NH2*", "rev-vdW-DF2": [-0.42, 0.0, 13.0, 13.1, 13.1], "r²SCAN+rVV10": [-0.51, 0.0, 13.0, 13.1, 13.1], "optB88-vdW": [-0.43, 0.0, 13.0, 13.1, 13.1], "RPBE": [-0.42, 0.04, 12.9, 12.7, 12.5], "bonds_at_the_saddle": "N–H 1.29 Å, N–H 1.34 Å", "log10_prefactor": 13.1}, {"step": "NH3* + O* → NH2* + OH*", "values": "as above"}, {"step": "NH3* + N* → NH2* + NH*", "rev-vdW-DF2": [-0.68, 0.15, 11.6, 11.6, 11.6], "r²SCAN+rVV10": [-0.97, 0.11, 12.0, 12.0, 11.9], "optB88-vdW": [-0.91, 0.16, 11.4, 11.5, 11.5], "RPBE": [-1.06, 0.24, 10.6, 10.8, 11.0], "bonds_at_the_saddle": "N–H 1.23 Å, N–H 1.40 Å", "log10_prefactor": 12.9}, {"step": "NH3* → NH3(g)", "rev-vdW-DF2": [0.86, 0.86, 7.0, 8.4, 9.3], "r²SCAN+rVV10": [0.93, 0.93, 6.2, 7.7, 8.8], "optB88-vdW": [0.89, 0.89, 6.7, 8.1, 9.1], "RPBE": [0.37, 0.37, 12.2, 12.7, 13.0], "log10_prefactor": 15.9}, {"step": "NH3* → NH2* + H*", "values": "as above"}], "CH3CH(CH3)O*": [{"step": "CH3CH(CH3)O* + NH3* → CH3CH(CH3)OH* + NH2*", "rev-vdW-DF2": [1.0, 1.0, 2.5, 4.4, 5.8], "r²SCAN+rVV10": [1.02, 1.02, 2.3, 4.3, 5.6], "optB88-vdW": [1.01, 1.01, 2.5, 4.4, 5.8], "RPBE": [0.93, 0.93, 3.3, 5.1, 6.0], "bonds_at_the_saddle": "N–H 1.63 Å, O–H 1.08 Å", "log10_prefactor": 13.2}, {"step": "CH3CH(CH3)O* → CH3C(CH3)O* + H*", "values": "as above"}, {"step": "CH3CH(CH3)O* → CH3CHCH3* + O*", "rev-vdW-DF2": [0.35, 1.81, -4.0, -0.8, 1.5], "r²SCAN+rVV10": [0.13, 1.75, -3.4, -0.3, 2.0], "optB88-vdW": [0.2, 1.7, -2.9, 0.1, 2.3], "RPBE": [0.31, 1.56, -1.4, 1.4, 3.4], "bonds_at_the_saddle": "C–O 2.30 Å", "log10_prefactor": 15.1}]}, "the_precursor_alone": {"about": "One dose and purge of the precursor on the clean face at 400 °C, in rev-vdW-DF2's simulation.", "gases_given_off_less_taken_up_per_nm2": {"Ti(CH3CH(CH3)O)4(g)": -1.8, "CH3C(CH3)O(g)": 1.7, "CH3CHCH2(g)": 1.0, "H2(g)": 1.0, "CH3CH2CH3(g)": 0.71, "CH3CH(CH3)OH(g)": 0.031}, "left_on_each_nm2": {"TiO(CH3CH(CH3)O)2*": 1.7}, "one_of_its_routes": "Ti(CH3CH(CH3)O)4(g) → TiO(CH3CH(CH3)O)2* + CH3C(CH3)O(g) + CH3CH2CH3(g)", "steps": [{"step": "Ti(CH3CH(CH3)O)4(g) → Ti(CH3CH(CH3)O)4*", "values": "as above"}, {"step": "Ti(CH3CH(CH3)O)4* → TiO(CH3CH(CH3)O)3* + CH3CHCH3*", "values": "as above"}, {"step": "TiO(CH3CH(CH3)O)3* → TiO(CH3CH(CH3)O)2* + CH3CH(CH3)O*", "values": "as above"}, {"step": "CH3CH(CH3)O* → CH3C(CH3)O* + H*", "values": "as above"}, {"step": "CH3C(CH3)O* → CH3C(CH3)O(g)", "values": "as above"}, {"step": "CH3CHCH3* + H* → CH3CH2CH3*", "values": "as above"}, {"step": "CH3CH2CH3* → CH3CH2CH3(g)", "values": "as above"}]}, "by_thermodynamics": {"about": "Each reactant's most favourable overall reaction by itself or with the film, whatever its rate, among the calculated solids and this network's gases, by rev-vdW-DF2's free energy at 300 °C.", "Ti(CH3CH(CH3)O)4": {"reaction": "TiN(s) + Ti(CH3CH(CH3)O)4(g) → 2 TiO2(s) + 5 C(s) + 1/2 N2(g) + 7 CH4(g)", "electronic energy, and free energy at 200, 300 and 400 °C with each gas at 1 bar, in eV": {"rev-vdW-DF2": [-5.05, -9.42, -10.19, -10.95], "r²SCAN+rVV10": [-5.59, -9.96, -10.73, -11.49], "optB88-vdW": [-5.42, -9.79, -10.56, -11.32], "RPBE": [-4.94, -9.31, -10.08, -10.84]}, "agreement": "The functionals agree on the sign at 300 °C, where they differ by up to 0.65 eV, or 6% of its mean size."}, "H2": "none", "NH3": {"reaction": "NH3(g) → 3/2 H2(g) + 1/2 N2(g)", "electronic energy, and free energy at 200, 300 and 400 °C with each gas at 1 bar, in eV": {"rev-vdW-DF2": [0.84, -0.01, -0.12, -0.24], "r²SCAN+rVV10": [0.99, 0.14, 0.03, -0.09], "optB88-vdW": [0.77, -0.08, -0.19, -0.31], "RPBE": [0.8, -0.05, -0.16, -0.28]}, "agreement": "The functionals disagree on the sign at 300 °C, where they differ by up to 0.22 eV, or 176% of its mean size."}}, "decomposition_in_the_gas": {"method": "Single points in Gaussian bases in our DFT code, on PBE0-D3(BJ) structures, for the single steps that a search with the learned potential OrbMol-v2 found likeliest. Saddles have transition-state theory's rates, and bonds that break without one a ceiling, from rejoining at every collision. The rates are for 10 Pa of the vapour in 100 Pa of N2, and are forward ones alone, so less is lost where the products rejoin. Surfaces, chains and routes of several steps aren't counted, and can be far faster. Against 5 measured rates of silanes' and aluminium alkyls' eliminations at high pressure, the rates were off by a mean factor of 18.1 in ωB97M-V, 19.8 in PBE0-D3(BJ) and 86.0 in r²SCAN-D4. As free-energy barriers, in ωB97M-V, 8 differences between them of over 0.2 eV (0.68 on average) were 29% off, and 100% had the right sign. So ωB97M-V missed our pass mark (tenfold, with differences under 50% off and 85% right in sign). No transition metal's rate was checked, nor the slowing at low pressure. These rates aren't in the simulation.", "Ti(CH3CH(CH3)O)4": {"fastest_at_400_°C": "Ti(CH3CH(CH3)O)4 → TiH(CH3CH(CH3)O)3 + CH3C(CH3)O", "log10 of the calculated channels' forward rate per second at 200, 300 and 400 °C": {"ωB97M-V": [-7.2, -3.5, -0.9], "PBE0-D3(BJ)": [-8.4, -4.5, -1.8], "r²SCAN-D4": [-7.6, -3.8, -1.2], "ωB97M(2)": [-7.8, -4.0, -1.3]}}, "H2": {"fastest_at_400_°C": "H2 → 2 H", "log10 of a ceiling on the calculated channels' forward rate per second at 200, 300 and 400 °C": {"ωB97M-V": [-39.8, -31.6, -25.8], "PBE0-D3(BJ)": [-38.0, -30.1, -24.5], "r²SCAN-D4": [-39.4, -31.3, -25.6], "ωB97M(2)": [-39.8, -31.6, -25.8], "CCSD(T)": [-40.2, -31.9, -26.1]}}, "NH3": {"fastest_at_400_°C": "NH3 → NH2 + H", "log10 of a ceiling on the calculated channels' forward rate per second at 200, 300 and 400 °C": {"ωB97M-V": [-38.2, -29.6, -23.6], "PBE0-D3(BJ)": [-36.8, -28.6, -22.7], "r²SCAN-D4": [-36.3, -28.1, -22.3], "ωB97M(2)": [-38.4, -29.8, -23.8], "CCSD(T)": [-37.9, -29.4, -23.5]}}}}, "simulated_growth": {"about": "Simulated every 25 °C. Growth is the metal's atoms a nm² in the last cycle, and counts from 0.15. It's unlimited, as in chemical vapour deposition, if it's over 30 or if a dose of the precursor by itself still deposits over a quarter as much after 200 to 1,900 s of it, on the shared steps, which lack any traps or routes that this cycle's add. That deposit may then still be changing, by tenfold or more. What one reactant deposits otherwise is named at about that share, and etching is a net loss of the metal. Such rates assume an endless supply of gas. Self-limited growth needn't be saturated, since the cycle may clear the residues that stop a reactant by itself. A window is where growth is self-limited, the metal's share of the deposit is within 9 at.% of the film's, the precursor doesn't go on depositing with its residues, and no foreign solid is named. One is named only if it's favoured at the end of every dose (in unlimited growth, of the precursor's), among the elements and the incomplete set of compounds, nearly all binary, that were calculated. The face also has to hold over one atom a nm² of each of its foreign elements, even if only in whole ligands, so a solid may be favoured within a window too. Of several, the one that gains most for each of its atoms is named, though another may be more stable. All four functionals put every checked deposition from a halide, a carbonyl or RuO4 too far uphill, by about half of its enthalpy's mean size, so a lack of growth, or etching, may be false even where they agree.", "doubt": "On a nitride the model has only some of the states through which a real cycle may run, and the metal has to lose its halogens and organic ligands before it joins the film. That can decide the outcome, so a lack of growth may be false. Any metal from the precursor by itself grows at this compound face's rates, though it would soon cover the face, so such growth may be false. The precursor's carbon has no sink in the model's main runs, so any that stays shuts the face, and limits the growth by assumption. A lack of deposition by the precursor alone, or a window's upper end, is therefore no sign that it's stable. In the other limit, if its carbon can also become graphite with no barrier, which may be too easy, the precursor alone first goes on depositing at 450 °C in rev-vdW-DF2. Only bare C atoms and chains become graphite, so any other fragments can jam the face, and delay that by over 100 K.", "rev-vdW-DF2": {"°C": [100, 150, 200, 250, 300, 350, 400], "Ti in a cycle": [0, 0, 0, 0, 0, 0, 0.078], "N in a cycle": [0, 0, 0, 0, 0, 0, 0.078], "Ti from the precursor alone, with no sink for its carbon": [0, 0, 0, 0, 0, 0, 0], "Ti from the precursor alone, if its residues can form solids, and its carbon graphite, with no barrier": [0, 0, 0, 0, 0, 0, 0], "C left in broken ligands by its first dose": [0.91, 0, 0, 0, 0, 0, 0], "at_400_°C_where_the_cycles_give_no_growth": {"left_on_each_nm2": {"TiO(CH3CH(CH3)O)2*": 1.8}, "most_limiting_step": "CH3CH(CH3)O* → CH3C(CH3)O* + H*, in the dose and purge of NH3. Its barrier on the bare face is 1.33 eV. Made ten times faster both ways, it raises the growth a few cycles later from 0.078 to 0.19, the most of 17 tried that pile up no residue. Over the last 20 of 200 more cycles the mean growth is 0.19 with that haste, and 0.078 without."}}, "r²SCAN+rVV10": {"°C": [100, 150, 200, 250, 300, 350, 400], "Ti in a cycle": [0, 0, 0, 0, 0, 0, 0.059], "N in a cycle": [0, 0, 0, 0, 0, 0, 0.059], "Ti from the precursor alone, with no sink for its carbon": [0, 0, 0, 0, 0, 0, 0], "Ti from the precursor alone, if its residues can form solids, and its carbon graphite, with no barrier": [0, 0, 0, 0, 0, 0, 0], "C left in broken ligands by its first dose": [2.5, 0, 0, 0, 0, 0, 0], "at_400_°C_where_the_cycles_give_no_growth": {"left_on_each_nm2": {"TiO(CH3CH(CH3)O)2*": 1.7, "TiO(CH3CH(CH3)O)*": 0.14}, "most_limiting_step": "TiO(CH3CH(CH3)O)* → TiO* + CH3CH(CH3)O*, in the dose and purge of NH3. Its barrier on the bare face is 1.96 eV. Made ten times faster both ways, it raises the growth a few cycles later from 0.059 to 0.19, the most of 21 tried that pile up no residue. Over the last 20 of 200 more cycles the mean growth is 0.19 with that haste, and 0.059 without."}}, "optB88-vdW": {"°C": [100, 150, 200, 250, 300, 350, 400], "Ti in a cycle": [0, 0, 0, 0, 0, 0, 0.2], "N in a cycle": [0, 0, 0, 0, 0, 0, 0.2], "Ti from the precursor alone, with no sink for its carbon": [0, 0, 0, 0, 0, 0, 0], "Ti from the precursor alone, if its residues can form solids, and its carbon graphite, with no barrier": [0, 0, 0, 0, 0, 0, 0.018], "C left in broken ligands by its first dose": [0.13, 0, 0, 0, 0, 0, 0], "at_375_°C_where_the_cycles_give_no_growth": {"left_on_each_nm2": {"TiO(CH3CH(CH3)O)2*": 1.8, "TiO(CH3CH(CH3)O)*": 0.083}, "most_limiting_step": "TiO(CH3CH(CH3)O)* → TiO* + CH3CH(CH3)O*, in the dose and purge of NH3. Its barrier on the bare face is 1.86 eV. Made ten times faster both ways, it raises the growth a few cycles later from 0.043 to 0.13, the most of 21 tried that pile up no residue. Over the last 20 of 200 more cycles the mean growth is 0.13 with that haste, and 0.043 without."}}, "RPBE": {"°C": [100, 150, 200, 250, 300, 350, 400], "Ti in a cycle": [0, 0, 0, 0, 0, 0, 0], "N in a cycle": [0, 0, 0, 0, 0, 0, 0], "Ti from the precursor alone, with no sink for its carbon": [0, 0, 0, 0, 0, 0, 0], "Ti from the precursor alone, if its residues can form solids, and its carbon graphite, with no barrier": [0, 0, 0, 0, 0, 0, 0], "C left in broken ligands by its first dose": [0, 0, 0, 0, 0, 0, 0], "at_400_°C_where_the_cycles_give_no_growth": {"left_on_each_nm2": {}}}, "rev-vdW-DF2, if every adsorbate crowds every other": {"50 to 375 °C": "no growth of TiN", "400 to 425 °C": "no growth of TiN, with solid Ti6O11 favoured", "450 °C": "self-limited growth", "475 to 575 °C": "self-limited growth; the precursor by itself deposits more if its residues can form TiO", "600 °C": "unlimited growth, with solid Ti4O7 favoured; the precursor by itself deposits more if its residues can form TiO", "625 °C": "unlimited growth, with solid Ti3O5 favoured; the precursor by itself deposits more if its residues can form TiO"}}, "one_simulated_cycle": {"about": "Cycle 6 of rev-vdW-DF2's simulation at 425 °C, on each nm². Only the largest amounts are given.", "doses": [{"dose": "Ti(CH3CH(CH3)O)4", "gases_given_off_less_taken_up": {"CH3C(CH3)O(g)": 0.28, "Ti(CH3CH(CH3)O)4(g)": -0.27, "CH3CHCH2(g)": 0.17, "H2(g)": 0.16, "CH3CH2CH3(g)": 0.1, "H2O(g)": 0.0095}, "left_after_its_purge": {"TiO(CH3CH(CH3)O)2*": 1.9, "TiO(CH3CH(CH3)O)*": 0.074}, "change_in_solids": {}}, {"dose": "H2", "gases_given_off_less_taken_up": {"CH3C(CH3)O(g)": 0.21, "H2O(g)": 0.08, "H2(g)": 0.026}, "left_after_its_purge": {"TiO(CH3CH(CH3)O)2*": 1.7, "TiO(CH3CH(CH3)O)*": 0.12, "Ti*": 0.09}, "change_in_solids": {}}, {"dose": "NH3", "gases_given_off_less_taken_up": {"H2(g)": 0.45, "CH3C(CH3)O(g)": 0.33, "NH3(g)": -0.31, "H2O(g)": 0.18, "N2(g)": 0.02}, "left_after_its_purge": {"TiO(CH3CH(CH3)O)2*": 1.6, "TiO(CH3CH(CH3)O)*": 0.083}, "change_in_solids": {"TiN(s)": 0.27}}]}, "simulated_window_up_to_400_°C": {"rev-vdW-DF2": "none", "r²SCAN+rVV10": "none", "optB88-vdW": "400 °C", "RPBE": "none", "agreement": "The functionals disagree on whether there is one.", "rev-vdW-DF2, if every adsorbate crowds every other": "none", "what the precursor's own deposition leaves of each window if its carbon can also become graphite with no barrier": {"optB88-vdW": "400 °C"}, "solids_within_a_cycle": "At 425 °C rev-vdW-DF2 favours solid Ti4O7 after Ti(CH3CH(CH3)O)4, by 0.46 eV an atom; and Ti4O7 after H2, by 0.43 eV an atom. The model keeps such atoms on top, for another dose to remove, so a real film may be less pure, or that solid."}}